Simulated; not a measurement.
{"property": "energy of a planar fault", "host": "Pt", "host_structure": "fcc", "fault": "intrinsic stacking fault on (1 1 1)", "condition": "+3% of normal strain", "series": ["The intrinsic stacking fault on (1 1 1) in fcc Pt, by normal strain"], "definition": "The energy is the excess over the perfect crystal, for each unit of the fault's area. The strain lies along the normal, with the plane's lattice held. Every functional's energy is at r²SCAN's constant normal stress, and counts the work done against that, which is most of the strain's effect, so their agreement on it says little.", "method": "r²SCAN, with plane waves and PAW, in a periodic cell of 11 atoms with no vacuum, and one fault in its 26 Å. The stacking defines the structure, so none was searched for. The atoms and the cell relaxed along the normal, keeping the threefold symmetry. The plane waves faded out smoothly about a cutoff of 570 eV, with Gaussian smearing of 0.2 eV, and energies are taken to zero width. It was relaxed on 22×22×3 k-points, and its energy is on 40×40×5. The DFT code's search for lower electronic states ran on each final structure, and included magnetic ones. PBEsol, RPBE and LDA repeated it as single points on r²SCAN's structures, at 330, 330 and 330 eV. The structures were scaled by 0.994 for PBEsol, 1.013 for RPBE and 0.988 for LDA, which brings the pure host to that functional's own volume. There is no spin–orbit coupling, and no vibration or temperature. Neighbours are listed out to 3.40 Å, or to 1.22 times the nearest one's distance if that is more.", "known_errors": "Against measured intrinsic faults in eight fcc metals, three of them from compilations, the median error was 7% (11 mJ/m²) in r²SCAN, 9% in PBEsol and 21% in RPBE. Other stackings weren't checked, nor any hcp metal but Co. Cells half as long again moved 14 faults' energies by 1.2 mJ/m² (0.5%) on average, and at most by 9 (2.5%). A metal's expansion is an estimate, corrected by the finer mesh's stress and a guessed stiffness, and can differ by 0.05 Å from its relaxed structure's. The effect of strain or of carriers hasn't been checked against measurements.", "fault_energy_mJ_per_m2": {"r2SCAN": 247, "PBEsol": 249, "RPBE": 197, "LDA": 264}, "agreement": "The methods agree on the sign. They span 67, or 28% of their mean size.", "at_the_fault_r2SCAN": {"energy_for_each_cell_of_the_plane_meV": 103.8, "area_of_that_cell_ang2": 6.73, "on_the_coarser_mesh_mJ_per_m2": 250, "expansion_along_the_normal_ang": 0.1, "layers_by_cubic_or_hexagonal_stacking": "ccccchhcccc", "nearest_inequivalent_atoms": [{"element": "Pt", "height_ang": -3.57, "stacking": "cubic", "neighbours_ang": "6 Pt at 2.787, 3 Pt at 2.839, 3 Pt at 2.865", "bader_charge_e": 0.0}, {"element": "Pt", "height_ang": -1.2, "stacking": "hexagonal", "neighbours_ang": "6 Pt at 2.787, 3 Pt at 2.865, 3 Pt at 2.891", "bader_charge_e": -0.01}]}, "perfect_crystal_r2SCAN": {"space_group": "Fm-3m (225)", "unstrained_cell_to_which_the_indices_refer": {"a_ang": 3.942, "b_ang": 3.942, "c_ang": 3.942, "alpha": 90.0, "beta": 90.0, "gamma": 90.0}, "bulk_modulus_at_fixed_shape_and_sites_GPa": 271, "stress_xx_yy_zz_GPa_tension_positive": [6.1, 6.1, 9.3], "atoms": [{"element": "Pt", "neighbours_ang": "6 Pt at 2.787, 6 Pt at 2.843", "bader_charge_e": 0.0}]}, "structure_r2SCAN": {"space_group": "P-3m1 (164)", "cell_ang": [[2.787, 0.0, 0.0], [1.394, 2.414, 0.0], [0.0, 0.0, 25.88]], "atoms_ang": ["Pt 0.000 0.000 -0.044", "Pt 2.787 1.609 2.300", "Pt 1.394 0.805 4.644", "Pt 0.000 0.000 6.986", "Pt 2.787 1.609 9.324", "Pt 1.394 0.805 11.695", "Pt 2.787 1.609 14.097", "Pt 1.394 0.805 16.468", "Pt 0.000 0.000 18.806", "Pt 2.787 1.609 21.148", "Pt 1.394 0.805 23.492"]}, "run_times": ["r²SCAN relaxation of the perfect crystal, in the DFT code (1 atoms): 16 s on 8 vCPUs (AMD EPYC).", "r²SCAN relaxation of a fault, with single points of it and of the perfect crystal, in the DFT code (11 atoms): 665 s on 16 vCPUs (AMD EPYC).", "PBEsol search for the perfect crystal's volume, in the DFT code (1 atoms): 5 s on 8 vCPUs (AMD EPYC).", "PBEsol single points on r²SCAN's structures, in the DFT code (11 atoms): 103 s on 16 vCPUs (AMD EPYC).", "RPBE search for the perfect crystal's volume, in the DFT code (1 atoms): 5 s on 8 vCPUs (AMD EPYC).", "RPBE single points on r²SCAN's structures, in the DFT code (11 atoms): 101 s on 16 vCPUs (AMD EPYC).", "LDA search for the perfect crystal's volume, in the DFT code (1 atoms): 4 s on 8 vCPUs (AMD EPYC).", "LDA single points on r²SCAN's structures, in the DFT code (11 atoms): 108 s on 16 vCPUs (AMD EPYC)."]}